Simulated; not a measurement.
{"formula": "CeNiZn", "space_group": "P-62m", "property": "magnetocrystalline anisotropy and orbital moments", "method": {"name": "r²SCAN with spin–orbit coupling, by second variation with a local stand-in for r²SCAN's exchange–correlation kernel in the spins' response", "program": "dft", "known_error": "Our tests hardly cover such a crystal, and so don't give its error."}, "notes": ["None of the figures below is given as a value, since its Ce has a 4f moment, which semilocal functionals spread into a band, so that in our tests on CeRh₃B₂ and CePd₂Al₃, of three such metals, PBE's easy direction was wrong.", "The finest k-mesh has 2,160 points, with 97 empty bands and a smearing of 0.1 eV.", "An element's sites are numbered as they come in the structure.", "The remaining notes are on the crystal's structure and ground state.", "r²SCAN leaves the 4f electron of trivalent Ce at the Fermi level, which can make an insulator a metal. A partly filled 4f shell has several states in r²SCAN, and a calculation can end in one that is up to 0.1 eV per atom above the lowest."], "caution": "The crystal's structure or ground state is in some doubt; see the notes after the results.", "structure": {"cell": {"a": 6.994, "c": 3.826}, "sites": [["Ce", "3f", 0.4177, 0, 0], ["Ni", "1a", 0, 0, 0], ["Ni", "2d", "1/3", "2/3", 0.5], ["Zn", "3g", 0.7676, 0, 0.5]], "relaxed_in": "r²SCAN", "starting_structure": "a calculated one from the Materials Project"}, "values": {"anisotropy_constant_MJ_per_m3": null}, "ground_state": {"method": "r²SCAN", "program": "dft", "energy_above_hull_meV_per_atom": 27, "magnetic_order": "ferromagnetic"}, "notes_on_the_results": {"notes": ["Spin–orbit coupling is added to the collinear state by second variation. In r²SCAN the spin moments within atomic spheres are Ce 0.32, Ni2 −0.05 μB. The net spin moment gives μ₀M = 0.08 T.", "The spins come out lying in the plane at right angles to c. Along c they cost 0.168 meV per magnetic atom more, so K = −0.50 MJ/m³, to within about 0.20 from the k-points and their smearing.", "Orbital moments within atomic spheres, in second variation, with the spins along c and then along a, and positive where parallel to the atom's spin: Ce −0.155 and −0.175; Ni1 0.002 and 0.005; Ni2 0.005 and 0.007 μB.", "The remaining notes are on the crystal's structure and ground state.", "DFT often gives a metal weak moments that the real one lacks, so this one's may not be real."]}, "run_times": {"this_property": ["r²SCAN single point with force-theorem magnetic anisotropy (9 atoms, 270 k-points, spin-polarised): 2.9 min on 4 vCPUs (AMD EPYC).", "r²SCAN single point with force-theorem magnetic anisotropy (9 atoms, 270 k-points, 2,160-point k-mesh for the non-self-consistent bands, spin-polarised): 2.2 min on 16 vCPUs (AMD EPYC).", "pymatgen, Ewald sums of magnetic dipoles: 1 s on 4 vCPUs (Intel Xeon).", "Together these used 47 vCPU-minutes."]}}